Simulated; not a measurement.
{"formula": "Na2CuSi4O10", "space_group": "P-1", "property": "orbital make-up of the electronic states", "method": {"name": "r²SCAN+U (U = 3 eV on Cu), with Löwdin's projections of the states", "program": "our DFT code", "known_error": "In our tests on eleven compounds of Cr to Ni, VASP's U, which acts on other orbitals than our DFT code's, gave the d states 1 to 9 points more of the valence edge, in one made the lowest empty state another band's, and moved the d states' centre up by up to 0.4 eV and the anion's p down by up to 0.6 in the five where those were compared, while another choice of orbitals often changes a share by 10 to 60% of itself."}, "notes": ["Our DFT code projects the states on free atoms' orbitals, made orthogonal by Löwdin's method, and our own script averages over energy, so counts and shares are approximate.", "A shell's centre is the mean energy of the middle 80% of its filled states, over all its element's atoms, and its marks are the means around their 10% and 90% points. Its count includes its share of the bonds, so a formally empty shell has one too.", "What a shell has below the lowest energy that is counted, as in the 2s bands of N, O and F, is left out, so its count can be short.", "Energies are from the valence-band top, and states are counted down to −12 eV. A shell may have gaps between its marks, so its centre is a mean and needn't be a level. Weight in a distant band can pull a mark far out, and the centre too.", "The U lowers the filled states of the shell that it acts on and raises the empty ones, so these figures depend on its size.", "The shares of the highest filled and the lowest empty state are means over any states that are degenerate with them. Those within 0.3 eV can differ, since a flatter band nearby can outweigh that state.", "The rest of the states lies in shells that aren't named, such as most elements' outer s, or in no orbital, as between the atoms. Most metals' empty p shells aren't projected on, so their neighbours' counts and shares take in part of that weight.", "The remaining notes are on the crystal's structure and ground state.", "In our tests on ten oxides and oxychlorides of divalent Cu, the gap in r²SCAN with a U missed measured ones by 0.4 eV on average, and was from 1.0 too narrow to 0.4 too wide.", "r²SCAN+U can choose the wrong magnetic order, or give one to a crystal that really has none."], "caution": "The crystal's structure or ground state is in some doubt; see the notes after the results.", "structure": {"cell": {"a": 6.936, "b": 7.604, "c": 9.738, "alpha": 105.68, "beta": 98.63, "gamma": 115.1}, "sites": [["Na", "2i", 0.1864, 0.2762, 0.0241], ["Na", "2i", 0.1839, 0.6425, 0.4207], ["Cu", "2i", 0.3153, 0.362, 0.5734], ["Si", "2i", 0.0643, 0.8713, 0.7509], ["Si", "2i", 0.2752, 0.6457, 0.8535], ["Si", "2i", 0.3552, 0.1075, 0.2643], ["Si", "2i", 0.4554, 0.7485, 0.1917], ["O", "2i", 0.0356, 0.2772, 0.4197], ["O", "2i", 0.101, 0.0514, 0.1808], ["O", "2i", 0.1106, 0.7509, 0.8591], ["O", "2i", 0.1664, 0.4328, 0.7154], ["O", "2i", 0.2907, 0.093, 0.797], ["O", "2i", 0.319, 0.6133, 0.0124], ["O", "2i", 0.343, 0.8875, 0.2629], ["O", "2i", 0.4309, 0.582, 0.2662], ["O", "2i", 0.4619, 0.2803, 0.4284], ["O", "2i", 0.4854, 0.177, 0.1458]], "relaxed_in": "r²SCAN+U (U = 3 eV on Cu)", "starting_structure": "a measured one from the Crystallography Open Database"}, "values": {"filled_shells": {"Cu 3d": {"electrons_per_atom": 9.2, "centre_eV": -2.8, "lower_mark_eV": -4.9, "upper_mark_eV": -0.8}, "Si 3p": {"electrons_per_atom": 0.9, "centre_eV": -5.21, "lower_mark_eV": -7.9, "upper_mark_eV": -2.0}, "O 2p": {"electrons_per_atom": 5.2, "centre_eV": -3.3, "lower_mark_eV": -7.1, "upper_mark_eV": -0.9}}, "shares_within_0.3_eV_of_the_valence_band_top_percent": {"O 2p": 73, "Cu 3d": 20, "Si 3p": 3, "the rest": 5}, "shares_within_0.3_eV_of_the_conduction_band_bottom_percent": {"Cu 3d": 70, "O 2p": 22, "Si 3p": 3, "the rest": 6}, "shares_of_the_highest_filled_state_percent": {"O 2p": 73, "Cu 3d": 20, "Si 3p": 2, "the rest": 4}, "shares_of_the_lowest_empty_state_percent": {"Cu 3d": 69, "O 2p": 20, "Si 3p": 3, "the rest": 7}}, "ground_state": {"method": "r²SCAN+U", "program": "our DFT code", "energy_above_hull_meV_per_atom": 2, "magnetic_order": "antiferromagnetic", "kind_of_order_is_decided_in_this_method": false}, "notes_on_the_results": {"notes": ["The remaining notes are on the crystal's structure and ground state.", "The magnetic order is undecided, since the lowest states are too close to rank with confidence.", "The gap depends on the order: in r²SCAN+U and on the same k-points, another state, with a net moment of 1.0 μB per formula unit, has a gap that is 0.06 eV narrower.", "The electrons with a U may settle in several states, and this is the lowest that a search found in this cell."]}, "run_times": {"this_property": ["Our DFT code, r²SCAN+U single point with density of states (34 atoms, 60 k-points, 630-point k-mesh for the density of states, spin-polarised): 12 min on 16 vCPUs (AMD EPYC)."]}}